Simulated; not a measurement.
{"formula": "SmYbSe3", "space_group": "Cmcm", "property": "magnetic ground state among collinear orders", "method": {"name": "r²SCAN+rVV10", "program": "our DFT code", "known_error": "On compounds of Ce, Yb and the actinides in our tests, it told rightly whether a magnet has a net moment or is an antiferromagnet in 29 of 41, and gave moments to 30 of 43 that have no magnetic order."}, "notes": ["The moments are spins alone, and a site's is that within a sphere whose radius is about 0.4 of its atom's shortest bond.", "The values with spin–orbit coupling rest on a further run, with no atom moved and the spins started along c. All the others leave it out. That run, and the one without it on the same k-points, are VASP's in r²SCAN, since our DFT code can't add it with our PAW files that hold 4f electrons in the core. VASP's hold them there too.", "Sm is calculated as trivalent, with its 4f electrons held in the core, so their moment and levels are left out. Its PAW file is pslibrary's, regenerated with an added f projector that was set by agreement with VASP.", "r²SCAN binds trivalent Yb too weakly, by about 0.6 eV for each Yb atom beyond its usual error, and divalent YbCl₂ by 0.4, in our tests against measurement. It also puts Yb's filled 4f levels too high, which narrows the gap of a compound of divalent Yb or closes it.", "The ground state's values with spin–orbit coupling are our DFT code's without it, plus the changes that VASP finds in r²SCAN, since our DFT code can't add it with our PAW files that hold 4f electrons in the core.", "r²SCAN+rVV10 can give a metal moments that are too large, or that the real one lacks, and can choose the wrong order."], "caution": "Some of these results are doubtful; see the notes after them.", "values": {"magnetic_order_without_the_4f_moments_of_Sm": "antiferromagnetic", "kind_of_order_is_decided_in_this_method": true, "net_moment_without_the_4f_moments_of_Sm_μB_per_formula_unit": 0.0, "site_moments_without_the_4f_moments_of_Sm_μB": {"Yb": [0.63, -0.63]}, "with_spin_orbit": {"sizes_of_spin_moments_without_the_4f_moments_of_Sm_μB": {"Yb": 0.53}}, "without_it_on_the_same_k_points": {"sizes_of_spin_moments_without_the_4f_moments_of_Sm_μB": {"Yb": 0.63}}, "list_of_orders": [{"order": "the ground state's order (spins opposed in all of the Yb–Yb pairs at 3.99 Å, all at 4.93 Å and half at 6.83 Å)", "energy_meV_per_magnetic_atom": -18.8}, {"order": "spins opposed in all of the Yb–Yb pairs at 3.99 Å, half at 4.93 Å and half at 6.83 Å", "energy_meV_per_magnetic_atom": -16.4}, {"order": "spins opposed in all of the Yb–Yb pairs at 3.99 Å, none at 4.93 Å and half at 6.83 Å", "energy_meV_per_magnetic_atom": -14.0}, {"order": "spins opposed in none of the Yb–Yb pairs at 3.99 Å, all at 4.93 Å and all at 6.83 Å", "energy_meV_per_magnetic_atom": -6.1}, {"order": "parallel spins", "energy_meV_per_magnetic_atom": 0}]}, "structure": {"cell": {"a": 3.988, "b": 13.066, "c": 9.853}, "sites": [["Sm", "4c", 0, 0.251, 0.25], ["Yb", "4a", 0, 0, 0], ["Se", "4c", 0, 0.9097, 0.25], ["Se", "8f", 0, 0.3541, 0.5676]], "relaxed_in": "r²SCAN+rVV10", "starting_structure": "a measured one from the Crystallography Open Database"}, "ground_state": {"method": "r²SCAN+rVV10", "program": "our DFT code", "energy_above_hull_meV_per_atom": 41}, "notes_on_the_results": {"notes": ["By their coarse meshes of k-points, the list's energies can be several meV off.", "One compound that might be among its lowest competing phases, Sm₄Yb₁₁Se₂₂ (from the Materials Project, space group C2/m, with 37 atoms in its primitive cell), went uncalculated, so the energy above the hull may be too low.", "Spins are opposed in all of the Yb–Yb pairs at 3.99 Å and in all at 4.93 Å. The spins form alternating (112) layers, 3.0 Å apart.", "This is the lowest state found from ten collinear starts. The list's distances and energies, per Yb, are from rougher runs with fewer k-points, on the structure relaxed from parallel spins. With the full k-points, and relaxed only where that promised a gain, this state lies 17.9 meV per Yb below parallel spins. Relaxing this order promised next to no gain, so its structure is the one to which the parallel start relaxed. The list leaves out further states, from −5.2 up.", "With an open 4f shell on Yb, the crystal may really have a gap: in our tests r²SCAN left none in NaYbS₂, to which HSE06 gave 2.2 eV.", "Spin–orbit coupling takes the ground state's density of states at the Fermi level from 0.33 to 0.49 per eV per atom."]}}